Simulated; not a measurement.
{"formula": "ScGaAl2", "space_group": "P4/mmm", "property": "electric field gradients and quadrupole couplings", "method": {"name": "r²SCAN", "program": "dft", "known_error": "In our tests on 74 crystals, 83 quadrupole couplings of various elements lay typically 10% from the measured ones, and within 25% four times in five, though small ones can be far off."}, "notes": ["The gradients are for atoms at rest. Vzz is the tensor's principal value of largest size. A coupling is the size of eQVzz/h, for the isotope's tabulated quadrupole moment Q (Stone, IAEA, INDC(NDS)-0833, 2021)."], "caution": "Some of these results are doubtful; see the notes after them.", "values": {"sites": {"Sc": {"Vzz_1e21_V_per_m2": -0.12, "asymmetry": 0.0, "isotope": "45Sc", "quadrupole_coupling_size_MHz": 0.616, "highest_NQR_line_MHz": 0.132}, "Ga": {"Vzz_1e21_V_per_m2": 5.87, "asymmetry": 0.0, "isotope": "69Ga", "quadrupole_coupling_size_MHz": 24.3, "highest_NQR_line_MHz": 12.1}, "Al": {"Vzz_1e21_V_per_m2": 2.0, "asymmetry": 0.59, "Vzz_axis": "at right angles to c", "isotope": "27Al", "quadrupole_coupling_size_MHz": 7.08, "highest_NQR_line_MHz": 2.01}}}, "structure": {"cell": {"a": 4.065, "c": 4.072}, "sites": [["Sc", "1a", 0, 0, 0], ["Ga", "1c", 0.5, 0.5, 0], ["Al", "2e", 0, 0.5, 0.5]], "relaxed_in": "r²SCAN", "starting_structure": "a calculated one from the Alexandria database"}, "ground_state": {"method": "r²SCAN", "program": "dft", "energy_above_hull_meV_per_atom": 0, "magnetic_order": "none"}, "notes_on_the_results": {"notes": ["By Löwdin's projections, Al's p orbital along the axis of Vzz holds 0.62 electrons, and the two across it 0.77 each on average. These counts move charge from anions to cations, so they compare only between sites with like neighbours, and to about 0.03 electron. In our tests an imbalance of under 0.2 electron followed the gradient poorly.", "At Sc and Ga, a coarser mesh of k-points may change the gradient by up to a quarter, or by 0.04 × 10²¹ V/m² where it is small."]}, "run_times": {"this_property": ["r²SCAN single point with electric field gradients (4 atoms, 14,896 k-points): 10 s on 16 vCPUs (AMD EPYC).", "r²SCAN single point with electric field gradients (4 atoms, 5,488 k-points): 16 s on 4 vCPUs (AMD EPYC).", "r²SCAN single point (4 atoms, 3,136 k-points): 13 s on 4 vCPUs (AMD EPYC).", "Together these used 4.6 vCPU-minutes."]}}